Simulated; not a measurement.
{"material": "amorphous SiO₂/largely crystalline HfO₂ with an oxide layer of Eu, at 3.6×10¹⁴ cations/cm²", "family": "thinner and thicker dipole layers between amorphous silica and largely crystalline hafnia", "design": {"dopant": "Eu", "codopant": null, "share": 50, "cations": 4}, "added_cations_1e14_per_cm2": {"Eu": 3.63}, "method": "Learned potentials made this structure. NEP89 quenched the two films, and PET-MAD relaxed them, and then, with every mass set to 25 u, melted the middle of the stack at 5000 K, held it at 3200 K for 4.5 ps, cooled it to 1400 K in 9 ps and then to 100 K, and relaxed it. r²SCAN in VASP at 420 eV (PAW, Γ point, dipole correction) then relaxed it for up to 12 steps, towards 0.12 eV/Å. Atoms tagged 0 stayed where the potentials put them, and those tagged 2 moved as one body. A threshold shift is the vacuum step of a blank, which is the same stack with a layer of HfO₂, less this stack's. The learned potential is poor for open 4f shells, so it melted Y in place of Eu, and only the DFT relaxation tells the two apart. There Eu is trivalent, with its 4f electrons held in the core, so their levels are left out of the gap. Our DFT code has no PAW file of Eu, Gd or Yb with 4f in the core, so VASP calculated these cells. The undoped ones are our DFT code's. The blank's layer has as many cations as this one. What HSE06 adds to the blank is taken from a blank with eight. No cell was tested for whether bonds still join the silica to the hafnia.", "check_against_measurements": "At this dose the method failed its check. With La, Al and Y, mean shifts from the blank were 0.165 V off, where predicting no shift gives 0.166, though the three came out in the measured order. From the stack with no layer, which wasn't the check's zero, they were 0.05 V off. The measured values were interpolated or scaled from other doses, and the other elements and quantities are unchecked at this one. No measured shift was compared for Eu.", "limits": "There is no silicon channel, gate metal or fixed charge, and the layer was put at the interface by hand. The potentials have no explicit long-range electrostatics. PET-MAD's energies favour large dipoles more than r²SCAN's do, so it probably exaggerates differences between layers. The slab's free faces can set its gap. The melt's height is fixed by an assumed volume for each oxide, which the added thickness mostly repeats.", "note": "This is one small glass. Its step scatters from glass to glass by 0.6 to 1.2 V, depending on the layer, so only the mean of many is a prediction. A state's shares are of its weight inside VASP's PAW spheres, and another division would give other shares.", "zero_of_the_shifts": "The blank only adds HfO₂ to HfO₂, which should shift nothing, yet its vacuum step lies 0.21 ± 0.05 V from that of the stack with no layer, for an unknown cause. So the zero of these shifts is unsure by about that much, and those from the blank were mostly more negative than the measured ones.", "threshold_shift_of_all_cells_V": {"mean": -0.26, "standard_error": 0.078, "cells": 127, "mean_from_the_stack_with_no_layer": -0.049}, "r2SCAN": {"vacuum_step_hafnia_less_silica_eV": -1.543, "slab_gap_eV": 3.655, "highest_filled_state_shares": {"O": 0.96, "Si": 0.0, "Hf": 0.01, "Eu": 0.03}, "lowest_empty_state_shares": {"O": 0.15, "Si": 0.0, "Hf": 0.82, "Eu": 0.03}, "threshold_shift_V": 0.314, "largest_force_left_eV_per_angstrom": 0.09, "dopants": {"Eu": {"effective_coordination_number": 5.12, "oxygen_bond_angstrom": 2.295, "share_of_its_oxygens_on_Si": 0.65, "share_of_its_oxygens_on_Hf": 0.53}}, "Si_O_Si_bridges": 39, "oxygens_on_one_Si": 18, "O_O_bonds": 0}, "structure_from_the_learned_potentials": {"cell_angstrom": [10.5, 10.5, 28.0], "elements": "O Si Si O O O Si O O O O Si O Si Si O Si Si O O O Si Si O O O O O O O O O Si O O O Si Si O O O Si O O O O Si O Si O Si O O O O Si O O Si Si O O Si Si O O Si O Si O O O Hf O O Hf O O Hf O O O Hf Hf Hf O O Hf O O Hf O O Hf O O O Hf O O O O O O Hf Hf O O O O O O O O O O O Hf Hf O O O O O O Hf Hf O O Hf O O Hf Hf Hf O O O O Hf O Hf Hf Hf Eu Eu O O O O O O Eu Eu", "tags": "1101111001111010111110111011011110010100000000110000011001111100100100001221221122211221221112221111111221112112122212211121221222112222211112211111111111", "positions_angstrom": [[10.121, 2.278, 12.134], [2.227, 8.504, 9.354], [0.545, 3.571, 8.877], [10.381, 0.253, 10.501], [10.315, 4.427, 10.022], [4.586, 2.179, 15.255], [3.49, 2.127, 11.404], [4.433, 6.752, 5.29], [5.133, 9.379, 5.786], [8.224, 9.139, 10.144], [4.808, 5.461, 9.493], [9.619, 5.631, 10.816], [7.439, 9.194, 12.58], [8.955, 9.348, 6.927], [6.907, 8.755, 11.066], [5.259, 4.156, 5.346], [0.774, 7.892, 11.989], [8.743, 9.196, 13.564], [2.04, 7.539, 12.968], [4.316, 1.404, 10.197], [8.683, 5.028, 11.992], [8.358, 6.497, 8.18], [2.428, 8.074, 14.439], [6.055, 3.233, 12.77], [3.635, 3.706, 11.414], [4.256, 7.725, 7.728], [8.891, 6.528, 9.696], [0.268, 6.431, 11.576], [6.817, 6.023, 8.104], [6.294, 7.281, 11.052], [10.09, 8.65, 12.77], [8.41, 8.124, 14.786], [4.768, 10.5, 9.464], [9.848, 2.943, 7.903], [9.446, 10.3, 8.141], [3.578, 7.031, 15.03], [4.066, 5.213, 5.724], [0.62, 1.566, 11.055], [5.896, 3.523, 7.756], [5.955, 1.586, 5.831], [10.474, 4.151, 5.613], [6.244, 3.152, 6.21], [1.408, 8.662, 7.964], [2.59, 8.597, 5.723], [10.284, 9.016, 6.001], [8.441, 7.936, 7.5], [4.862, 2.975, 13.789], [1.202, 2.386, 9.716], [6.064, 0.06, 6.444], [7.864, 3.404, 6.024], [1.165, 8.214, 6.431], [2.559, 4.74, 5.276], [1.379, 4.453, 7.78], [8.066, 1.316, 10.076], [2.081, 1.305, 11.731], [1.242, 4.994, 6.228], [0.971, 6.608, 6.259], [2.692, 6.905, 9.451], [7.531, 2.414, 17.892], [8.963, 0.034, 9.702], [5.764, 9.797, 10.509], [6.804, 4.203, 10.18], [9.262, 3.897, 6.688], [3.867, 6.323, 8.517], [3.39, 9.624, 9.377], [5.434, 0.229, 7.944], [4.122, 8.143, 6.129], [1.342, 8.653, 10.693], [6.134, 4.733, 8.818], [9.126, 5.378, 7.33], [7.634, 10.082, 6.287], [3.843, 5.244, 7.323], [4.006, 2.39, 17.444], [5.673, 7.777, 20.907], [5.672, 0.0, 20.713], [2.08, 0.041, 18.542], [9.172, 7.777, 20.905], [7.424, 5.291, 22.668], [9.268, 5.346, 18.637], [7.51, 1.315, 19.089], [9.175, 0.0, 20.714], [0.422, 2.85, 22.718], [9.172, 3.998, 22.295], [9.187, 0.208, 18.494], [8.53, 5.21, 14.102], [3.921, 5.291, 22.668], [9.17, 2.526, 20.905], [3.95, 7.24, 17.308], [3.922, 8.099, 22.72], [7.422, 2.849, 22.724], [0.758, 7.683, 17.342], [10.389, 4.816, 14.733], [2.444, 3.54, 16.939], [9.174, 9.247, 22.297], [0.423, 8.099, 22.72], [0.423, 0.042, 22.671], [9.485, 6.724, 17.123], [2.056, 4.735, 18.632], [2.934, 9.591, 14.338], [4.242, 4.473, 14.163], [7.802, 3.904, 18.499], [6.555, 5.93, 13.444], [7.31, 6.35, 18.891], [0.421, 5.292, 22.668], [2.173, 3.997, 22.295], [5.508, 6.014, 15.059], [3.969, 3.821, 18.935], [5.706, 7.75, 16.358], [7.422, 0.04, 22.67], [3.715, 1.17, 19.007], [0.284, 9.529, 17.858], [9.174, 5.251, 20.711], [0.229, 4.037, 18.442], [2.173, 10.5, 20.713], [5.673, 5.251, 20.712], [5.673, 2.526, 20.908], [8.095, 9.26, 17.742], [5.673, 3.998, 22.295], [7.422, 6.662, 21.195], [7.398, 5.703, 15.82], [8.714, 1.736, 16.997], [0.544, 6.517, 19.103], [2.173, 2.526, 20.906], [0.477, 1.177, 19.07], [3.922, 2.85, 22.721], [3.922, 1.411, 21.196], [5.778, 4.851, 18.651], [7.423, 8.099, 22.722], [2.172, 5.251, 20.712], [2.173, 9.247, 22.296], [1.538, 2.381, 14.552], [4.176, 6.444, 19.064], [0.422, 6.661, 21.194], [5.673, 9.248, 22.297], [0.421, 1.411, 21.195], [2.172, 7.778, 20.904], [3.922, 0.041, 22.672], [2.749, 0.807, 16.696], [4.048, 1.742, 12.997], [2.92, 1.016, 14.686], [2.181, 6.1, 17.097], [7.422, 1.412, 21.197], [3.922, 6.662, 21.194], [7.75, 7.706, 16.615], [9.829, 2.085, 14.497], [7.947, 2.818, 11.581], [4.902, 5.299, 16.882], [1.159, 7.944, 15.42], [2.687, 8.652, 17.919], [8.196, 3.332, 14.053], [6.007, 2.772, 17.457], [9.086, 0.148, 14.149], [5.437, 5.27, 11.66], [1.965, 4.612, 15.127]]}, "structure_after_r2SCAN": {"cell_angstrom": [10.5, 10.5, 28.0], "elements": "O Si Si O O O Si O O O O Si O Si Si O Si Si O O O Si Si O O O O O O O O O Si O O O Si Si O O O Si O O O O Si O Si O Si O O O O Si O O Si Si O O Si Si O O Si O Si O O O Hf O O Hf O O Hf O O O Hf Hf Hf O O Hf O O Hf O O Hf O O O Hf O O O O O O Hf Hf O O O O O O O O O O O Hf Hf O O O O O O Hf Hf O O Hf O O Hf Hf Hf O O O O Hf O Hf Hf Hf Eu Eu O O O O O O Eu Eu", "tags": "1101111001111010111110111011011110010100000000110000011001111100100100001221221122211221221112221111111221112112122212211121221222112222211112211111111111", "positions_angstrom": [[10.35, 2.305, 12.12], [2.283, 8.543, 9.333], [0.545, 3.571, 8.877], [10.497, 0.29, 10.458], [10.211, 4.343, 10.018], [4.939, 2.195, 15.194], [3.634, 2.155, 11.391], [4.433, 6.752, 5.29], [5.133, 9.379, 5.786], [8.332, 9.174, 10.192], [4.816, 5.467, 9.494], [9.761, 5.697, 10.768], [7.591, 9.161, 12.627], [8.955, 9.348, 6.927], [7.014, 8.804, 11.102], [5.259, 4.156, 5.346], [0.967, 7.841, 11.942], [8.938, 9.134, 13.564], [2.255, 7.5, 12.913], [4.436, 1.444, 10.173], [8.904, 5.193, 12.031], [8.358, 6.497, 8.18], [2.753, 8.105, 14.331], [6.303, 3.234, 12.695], [3.731, 3.735, 11.432], [4.256, 7.725, 7.728], [8.968, 6.563, 9.673], [0.573, 6.404, 11.34], [6.817, 6.023, 8.104], [6.37, 7.345, 11.052], [10.213, 8.436, 12.76], [8.636, 8.152, 14.856], [4.847, 10.513, 9.477], [9.848, 2.943, 7.903], [9.446, 10.3, 8.141], [3.975, 7.148, 14.918], [4.066, 5.213, 5.724], [0.791, 1.569, 11.02], [5.896, 3.523, 7.756], [5.955, 1.586, 5.831], [10.474, 4.151, 5.613], [6.244, 3.152, 6.21], [1.408, 8.662, 7.964], [2.59, 8.597, 5.723], [10.284, 9.016, 6.001], [8.441, 7.936, 7.5], [5.143, 2.998, 13.738], [1.304, 2.433, 9.693], [6.064, 0.06, 6.444], [7.864, 3.404, 6.024], [1.165, 8.214, 6.431], [2.559, 4.74, 5.276], [1.379, 4.453, 7.78], [8.161, 1.336, 10.046], [2.253, 1.29, 11.684], [1.242, 4.994, 6.228], [0.971, 6.608, 6.259], [2.704, 6.93, 9.443], [7.992, 2.484, 17.797], [9.055, 0.055, 9.704], [5.861, 9.844, 10.54], [6.882, 4.267, 10.158], [9.262, 3.897, 6.688], [3.867, 6.323, 8.517], [3.469, 9.638, 9.376], [5.434, 0.229, 7.944], [4.122, 8.143, 6.129], [1.47, 8.743, 10.716], [6.134, 4.733, 8.818], [9.126, 5.378, 7.33], [7.634, 10.082, 6.287], [3.843, 5.244, 7.323], [4.463, 2.44, 17.362], [6.174, 7.861, 20.801], [6.172, 0.084, 20.607], [2.548, 0.106, 18.466], [9.673, 7.86, 20.799], [7.925, 5.374, 22.562], [9.761, 5.39, 18.547], [8.012, 1.403, 19.008], [9.676, 0.084, 20.608], [0.923, 2.934, 22.612], [9.673, 4.081, 22.189], [9.671, 0.272, 18.411], [8.8, 5.246, 14.102], [4.422, 5.375, 22.562], [9.671, 2.61, 20.799], [4.329, 7.307, 17.252], [4.422, 8.183, 22.614], [7.923, 2.933, 22.617], [1.161, 7.757, 17.284], [10.656, 4.841, 14.704], [2.905, 3.588, 16.907], [9.675, 9.33, 22.191], [0.924, 8.183, 22.614], [0.924, 0.125, 22.564], [9.925, 6.763, 17.048], [2.565, 4.8, 18.551], [3.181, 9.645, 14.192], [4.572, 4.518, 14.112], [8.274, 3.979, 18.398], [6.857, 5.974, 13.432], [7.782, 6.44, 18.745], [0.922, 5.375, 22.562], [2.674, 4.08, 22.188], [5.852, 6.095, 15.04], [4.463, 3.871, 18.871], [6.081, 7.801, 16.373], [7.923, 0.123, 22.564], [4.197, 1.229, 18.922], [0.756, 9.633, 17.746], [9.675, 5.334, 20.604], [0.731, 4.119, 18.38], [2.674, 10.583, 20.607], [6.174, 5.335, 20.606], [6.174, 2.61, 20.802], [8.594, 9.281, 17.756], [6.174, 4.081, 22.189], [7.923, 6.746, 21.088], [7.724, 5.731, 15.825], [9.159, 1.789, 16.891], [0.996, 6.605, 19.026], [2.674, 2.609, 20.799], [0.956, 1.245, 18.994], [4.424, 2.934, 22.615], [4.423, 1.494, 21.09], [6.227, 4.908, 18.544], [7.924, 8.182, 22.616], [2.672, 5.334, 20.606], [2.674, 9.33, 22.19], [1.85, 2.368, 14.577], [4.623, 6.5, 18.986], [0.922, 6.745, 21.088], [6.174, 9.331, 22.191], [0.922, 1.495, 21.089], [2.673, 7.861, 20.798], [4.423, 0.124, 22.565], [3.196, 0.852, 16.655], [4.259, 1.793, 12.962], [3.243, 1.035, 14.656], [2.593, 6.169, 17.027], [7.922, 1.495, 21.09], [4.423, 6.746, 21.088], [8.107, 7.694, 16.72], [10.08, 2.076, 14.479], [8.193, 2.927, 11.494], [5.256, 5.341, 16.828], [1.536, 7.958, 15.372], [3.103, 8.711, 17.885], [8.433, 3.385, 14.032], [6.462, 2.831, 17.377], [9.376, 0.093, 14.056], [5.539, 5.344, 11.696], [2.27, 4.632, 15.054]]}, "run_times": ["melt and quench of 2 cells with the learned potential PET-MAD, 64 runs (154 atoms): 1,886 to 5,614 s each on 4 vCPUs (AMD EPYC, Intel Xeon).", "r²SCAN relaxation in VASP, 127 runs (154 atoms): 874 to 3,984 s each on 16 vCPUs (AMD EPYC, Intel Xeon).", "HSE06 single point in VASP, 4 runs (154 atoms): 1,485 to 1,872 s each on 16 vCPUs (AMD EPYC, Intel Xeon)."]}